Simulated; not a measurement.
{"formula": "PbZrO3", "space_group": "Imma", "property": "elastic stiffness", "method": {"name": "r²SCAN, from the stresses under strains of about 1% with the atoms relaxed, at 0 K", "program": "dft", "known_error": "In our tests of r²SCAN on semiconductors and insulators without moments, the bulk modulus was typically 6% from the measured one (167 crystals), and the shear modulus 4%, mostly too high (57)."}, "notes": ["The constants are the independent ones, in Voigt's notation, with x along a and y in the plane of a and b.", "The first three moduli are a polycrystal's, as Hill's means of Reuss's and Voigt's bounds, and they give the sound speeds and the Debye temperature. The hydrostatic bulk modulus is a single crystal's, in the limit of zero pressure. The minimum conductivity is Cahill's estimate of what vibrations alone would carry in the same solid fully disordered, at high temperature, and isn't the crystal's.", "An elastically stable crystal can still have unstable vibrations.", "The values leave out spin–orbit coupling.", "The remaining notes are on the crystal's structure and ground state.", "The gap in r²SCAN is typically 20 to 30% too narrow, by our tests.", "With spin–orbit coupling a gap in r²SCAN is usually too narrow, so it needn't be nearer the real one than the gap without."], "caution": "The crystal's structure or ground state is in some doubt; see the notes after the results.", "structure": {"cell": {"a": 5.857, "b": 8.196, "c": 5.897}, "sites": [["Pb", "4e", 0, 0.25, 0.481], ["Zr", "4a", 0, 0, 0], ["O", "4e", 0, 0.25, 0.9249], ["O", "8g", 0.25, 0.0455, 0.25]], "relaxed_in": "r²SCAN", "starting_structure": "a calculated one from the Open Quantum Materials Database"}, "values": {"bulk_modulus_GPa": 162, "shear_modulus_GPa": 76.0, "young_modulus_GPa": 197, "poisson_ratio": 0.3, "elastically_stable": true, "elastic_constants_GPa": {"C11": 263, "C12": 84.1, "C13": 123, "C22": 288, "C23": 112, "C33": 276, "C44": 71.6, "C55": 69.4, "C66": 73.0}, "density_g_per_cm3": 8.13, "hydrostatic_bulk_modulus_GPa": 162, "bulk_modulus_bounds_GPa": [162, 163], "shear_modulus_bounds_GPa": [75.4, 76.7], "universal_anisotropy_index": 0.09, "bulk_over_shear_modulus": 2.14, "young_moduli_along_x_y_z_GPa": [204, 237, 198], "linear_compressibilities_along_x_y_z_per_TPa": [2.31, 2.13, 1.73], "longitudinal_sound_speed_km_per_s": 5.7, "transverse_sound_speed_km_per_s": 3.06, "mean_sound_speed_km_per_s": 3.41, "debye_temperature_K": 420, "minimum_lattice_thermal_conductivity_W_per_m_K": 1.1}, "measured": ["Measured on PbZrO3 (orthorhombic (I), Pbam): bulk modulus 154 GPa (Birch-Murnaghan fit with K' fixed at 4, high-pressure X-ray diffraction).", "Measured on PbZrO3 (orthorhombic perovskite, Pbam): bulk modulus 154 GPa.", "Measured on PbZrO3 (orthorhombic (I), Pbam): bulk modulus 154 GPa (K0' fixed at 4, Birch-Murnaghan fit, X-ray diffraction).", "Measured on PbZrO3 (Pbam): density 8.3 g/cm³."], "ground_state": {"method": "r²SCAN", "program": "dft", "energy_above_hull_meV_per_atom": 47, "magnetic_order": "none"}, "notes_on_the_results": {"notes": ["The remaining notes are on the crystal's structure and ground state.", "Another structure of this formula, a measured one (COD 2003071) in space group Pbam, lies 13 meV per atom below the crystal."]}, "run_times": {"this_property": ["r²SCAN relaxation in a fixed cell for the elastic constants, 6 runs (10 atoms, 5×5×5 k-mesh): from 6 s to 10 s (both of those: 4 steps) on 16 vCPUs (AMD EPYC), summing to 48 s.", "r²SCAN relaxation in a fixed cell for the elastic constants (10 atoms, 5×5×5 k-mesh, 1 step): 7 s on 4 vCPUs (AMD EPYC).", "Together these used 13 vCPU-minutes."]}}